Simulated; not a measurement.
{"formula": "NaCaLaCl6", "space_group": "P-31c", "property": "relaxed structure and formation energy", "method": {"name": "r²SCAN+rVV10", "program": "dft"}, "notes": ["A learned potential took the relaxation's first steps, and DFT finished it. No distortion of lower symmetry was looked for, except any that an order of spins or orbitals brings, so the crystal may be unstable against one.", "The hull is built from a list of measured and predicted phases of these elements, in the same method. Most of those were relaxed by a learned potential and then loosely by DFT, which in a few left the potential's cell as it was.", "The formation energy is relative to bcc Na, fcc Ca, double hcp La and Cl₂ molecules.", "Our list of phases has no other structure of this formula, so none was compared.", "The gap of a halide in r²SCAN+rVV10 is typically 25 to 35% too narrow, by our tests."], "values": {"formation_energy_eV_per_atom": -2.615, "energy_above_hull_meV_per_atom": 74, "cohesive_energy_eV_per_atom": 4.33, "band_gap_eV": 4.97, "gap_is_direct": false, "least_direct_gap_eV": 4.99, "density_g_per_cm3": 2.68, "volume_Å3_per_atom": 28.59, "magnetic_order": "none", "dimensions_of_bonding": 3, "is_polar": false, "nearest_neighbours_Å": {"Ca–Cl": 2.73, "La–Cl": 2.79, "Na–Cl": 2.84}, "neighbours": {"Na": "6 Cl at 2.84 Å [NaCl₆ octahedron, angles 85 to 95°]", "Ca": "6 Cl at 2.73 Å [CaCl₆ octahedron, angles 86 to 93°]", "La": "6 Cl at 2.79 Å [LaCl₆ octahedron, angles 83 to 95°]", "Cl": "1 Ca at 2.73 Å, 1 La at 2.79 Å and 1 Na at 2.84 Å"}, "lowest_mixture_of_other_formulas": [{"formula": "LaCl3", "space_group": "P6_3/m", "share_of_atoms": 0.444, "formation_energy_eV_per_atom": -2.871, "structure_is_from": "the Materials Project"}, {"formula": "CaCl2", "space_group": "Pbca", "share_of_atoms": 0.333, "formation_energy_eV_per_atom": -2.808, "structure_is_by_analogy": true}, {"formula": "NaCl", "space_group": "Fm-3m", "share_of_atoms": 0.222, "formation_energy_eV_per_atom": -2.147, "structure_is_from": "the Materials Project"}], "energy_above_that_mixture_meV_per_atom": 74}, "structure": {"cell": {"a": 7.081, "c": 11.851}, "sites": [["Na", "2b", 0, 0, 0], ["Ca", "2c", "1/3", "2/3", 0.25], ["La", "2d", "2/3", "1/3", 0.25], ["Cl", "12i", 0.0076, 0.346, 0.1251]], "relaxed_in": "r²SCAN+rVV10", "before_relaxation": {"source": "a calculated one from the Alexandria database", "space_group": "P-31c", "cell": {"a": 7.184, "c": 12.363}, "sites": [["Na", "2b", 0, 0, 0], ["Ca", "2c", "1/3", "2/3", 0.25], ["La", "2d", "2/3", "1/3", 0.25], ["Cl", "12i", 0.0047, 0.3496, 0.1293]]}}, "notes_on_the_results": {"notes": ["Through its 6 Cl, Na shares corners with 6 Ca and 6 La. Through its 6 Cl, Ca shares edges with 3 La, and corners with 6 Na. Through its 6 Cl, La shares edges with 3 Ca, and corners with 6 Na.", "The CaCl₂ in the mixture lies 10 meV per atom below a measured form, which is in space group Pnnm (COD 1011280).", "No moments survive from a start with parallel spins.", "The band gap is indirect, from Γ to L. The least direct gap lies at Γ."], "on_the_method": {"known_error": "On compounds with a large volume per atom in our tests, it missed measured formation enthalpies by 0.06 eV per atom and volumes by 1.7% on average. Its competing phases and elements may have used any of our builds. Put on one zero, their energies agreed within 0.13 meV per atom in nine of ten, but about one magnetic run in fifty ended in another state."}}, "run_times": {"relaxation_and_ground_state": ["The learned potential PET-MAD, first guess at the structure, which DFT may not use (18 atoms): 15 s on 4 vCPUs (AMD EPYC).", "r²SCAN+rVV10 single point, 2 runs (18 atoms): 22 s (32 k-points, spin-polarised) and 23 s (81 k-points) on 4 vCPUs (Intel Xeon).", "r²SCAN+rVV10 relaxation (18 atoms, 32 k-points, 5 steps): 32 s on 16 vCPUs (Intel Xeon).", "r²SCAN+rVV10 single point with band energies (18 atoms, 32 k-points, bands at 25 k-points): 11 s on 16 vCPUs (Intel Xeon).", "r²SCAN+rVV10 single point with band energies (18 atoms, 32 k-points, bands at 9 k-points): 17 s on 4 vCPUs (Intel Xeon).", "Together these used 17 vCPU-minutes."]}}